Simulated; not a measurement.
{"formula": "KCu2InF8", "space_group": "I422", "property": "Bader charges", "method": {"name": "r²SCAN+U (U = 3 eV on Cu), with Bader's analysis of the density", "program": "our DFT code", "known_error": "In our tests on over 100 crystals, our DFT code's and VASP's mean charges of an element differed by 0.01 e in the median, and by about 0.3 e at most, in perchlorates, where our DFT code's match a calculation with all the electrons."}, "notes": ["A Bader charge is not an oxidation state: in a salt it's usually smaller, and in an alloy it also counts how the atoms share the space.", "Our own script averages the atoms' charges, and gives any maximum of the density on a bond between two like atoms of a non-metal or metalloid to those atoms.", "The remaining notes are on the crystal's structure and ground state.", "In our tests on five chlorides and bromides, the gap in r²SCAN with a U was up to 1.5 eV too narrow. We have tested no fluoride, whose gap may be several eV too narrow.", "r²SCAN+U can choose the wrong magnetic order, or give one to a crystal that really has none."], "values": {"mean_charges_e": {"K": 0.9, "Cu": 1.42, "In": 2.25, "F": -0.75}, "mean_basin_volumes_Å3": {"K": 16.8, "Cu": 10.7, "In": 10.6, "F": 13.2}}, "structure": {"cell": {"a": 5.574, "c": 9.991}, "sites": [["K", "2a", 0, 0, 0], ["Cu", "4d", 0, 0.5, 0.25], ["In", "2b", 0, 0, 0.5], ["F", "16k", 0.1434, 0.2961, 0.6209]], "relaxed_in": "r²SCAN+U (U = 3 eV on Cu)", "starting_structure": "a calculated one, made by putting other elements into a structure from the Materials Project or the Crystallography Open Database and relaxing it with the learned potential PET-OMat"}, "ground_state": {"method": "r²SCAN+U", "program": "our DFT code", "energy_above_hull_meV_per_atom": 32, "magnetic_order": "antiferromagnetic"}, "run_times": {"this_property": ["Our DFT code, r²SCAN+U single point with Bader charges (24 atoms, 128 k-points, spin-polarised): 51 s on 16 vCPUs (Intel Xeon)."]}}